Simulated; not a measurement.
{"film": "hydrogenated amorphous silicon carbide (SiC:H) with 42% H", "guest": "Hf", "charge": "0", "method": "Plane-wave PAW DFT in our DFT code, at Γ, in fixed periodic cells with one added atom of the guest. Many starts were proposed by a learned potential, and r²SCAN found every structure here, with a cutoff of 330 eV, coarse grids and a held total spin. Energies are single points at those structures, with a free spin and the program's search for lower electronic states, in r²SCAN, r²SCAN+rVV10 and PBEsol at 570 eV, and in HSE06 and DD-PBE0 at 510 eV. (The cutoffs are smooth, and the program's warnings quote their upper ends, 10% higher.) Another method may prefer another site, spin or path than r²SCAN's. DD-PBE0 is PBE0 with 1/ε∞ of exact exchange, here 0.24. A full shell with a wide gap was tested for a magnetic state only in r²SCAN. There is no spin–orbit coupling, and no thermal or zero-point term. A cell's highest filled and lowest empty Kohn–Sham levels are given where they lie at the guest, shifted for its images, which can put them outside the gap.", "cells": "The film is modelled by 5 periodic cells, with no surface, which were chosen from 12 for a low energy and a wide gap. Each was built from chosen groups, with no dangling bond, by Wooten, Winer and Weaire's bond switching on our own rough springs, at a chosen 1.95 g/cm³, so its chemistry is assumed, and a deposited film has more defects. The learned potential PET-MAD-S 1.6 then relaxed each, with or without a brief anneal, and kept whichever of 70 or more local disturbances lowered it, and r²SCAN+rVV10 relaxed it to zero stress. This record uses 3 of them.", "check_against_measurements": "This film and charge haven't been checked. In the method's main check, which it missed, singly charged ions' barriers in SiO₂ and As₂Se₃ were about a quarter too low. Six looser comparisons were from 56% too low to 31% too high, and four disputed or doubtful measurements were missed by factors of 2 to 9.", "known_errors": "Cells' barriers scatter by a median 21% of their mean. A missed chain leaves a barrier too high, and a missed site too low. Searched twice as hard from another seed, 11 barriers under 2.8 eV moved by a mean of 7% (37% at worst). Higher ones are usually too high: 11 moved by a mean of 12% (39% at worst), mostly downwards. The RPA, at r²SCAN's structures, differed from 113 full shells' barriers by a mean of 4%, and VASP's r²SCAN from 14 barriers by 1%. In cells four times as large, 9 barriers at charge +1 moved by a mean of 1.4%, and 3 other saddles weren't found again. Real films have rarer and deeper traps, and other defects, than a few small cells do.", "film_alone": {"atoms_in_a_cell": {"Si": 40, "C": 44, "H": 60}, "density_g_per_cm3": 1.98, "r²SCAN_permittivity_at_Γ_as_a_median_of_three_cells": {"static": 5.76, "optical": 4.25}, "gap_at_Γ_eV": {"r²SCAN": 3.09, "r²SCAN+rVV10": 3.06, "PBEsol": 2.67, "HSE06": 3.7, "DD-PBE0": 4.37}}, "definitions": "A cell's barrier is the highest top on the lowest chain of hops found that takes the guest from its lowest site to a site at least 10 Å away, and counts from the lowest site. The search, in r²SCAN, pulled the guest from the low sites in many directions, ran elastic bands between some of them, converged the saddles that mattered, and relaxed to both sides of each. The other methods were run only at the first site and r²SCAN's one or two highest tops, so they can miss their own highest. It's that atom's own barrier, with no field and no other defect. The charge is the whole cell's, and the barrier has no correction for its images. The film's strain energy is that of its atoms as they stand, with the guest taken away, over the untouched film. Its lasting change compares the last site with the first, each emptied and relaxed. Two of the film's atoms count as bonded up to 0.33 Å over their covalent radii's sum, unless both are Si, Ge, B or P and they share two or more N, O or C neighbours. A bond is listed as broken or made only if their distance also changes by over 0.5 Å, and a metal's contacts with metals, Si or Ge aren't listed.", "this_charge's_mean_energy_over_the_stablest_at_mid-gap_eV": {"r²SCAN": 0.0, "HSE06": 0.0}, "mean_barrier_eV": {"r²SCAN": 3.95, "r²SCAN+rVV10": 3.92, "PBEsol": 3.71, "HSE06": 4.05, "DD-PBE0": 4.05}, "methods_spread_percent_of_r²SCAN's": 9, "methods_agree_on_the_cells'_order": true, "rates": {"about": "log₁₀ of the rate a second of such a move, from each method's mean barrier, with an assumed prefactor of 10¹³ a second, no field, and the film and the charge unchanged. An error of 0.2 eV is 1.5 powers of ten at 400 °C.", "100 °C": {"r²SCAN": -40.3, "r²SCAN+rVV10": -39.9, "PBEsol": -37.1, "HSE06": -41.7, "DD-PBE0": -41.7, "r²SCAN's_slowest_and_fastest_cells": [-42.9, -38.9]}, "400 °C": {"r²SCAN": -16.6, "r²SCAN+rVV10": -16.3, "PBEsol": -14.8, "HSE06": -17.3, "DD-PBE0": -17.3, "r²SCAN's_slowest_and_fastest_cells": [-18.0, -15.8]}}, "by_cell": {"cell 1": {"search": "7 paths that a learned potential proposed, 298 pulls (112 of them drawing together atoms of the film that had lost a bond) and 19 bands met 219 sites and 44 converged saddles, in 19,679 force calls, of which the last 7,959 gained little or nothing.", "barrier_eV": {"r²SCAN": 3.84, "r²SCAN+rVV10": 3.81, "PBEsol": 3.36, "HSE06": 3.92, "DD-PBE0": 3.93}, "r²SCAN": {"lowest_site": {"film's_bonds_changed": {"broken": {"Si–H": 1, "Si–C": 1, "C–H": 1}, "made": {"Si–H": 1}}, "neighbours_Å": "H 1.88, H 1.99, C 2.15, C 2.23, H 2.63, Si 2.73", "cell's_moment_μB": 0, "lowest_empty_level": {"over_the_film's_valence_edge_eV": 2.67, "share_on_the_guest": 0.38}, "film's_strain_energy_eV": 7.68, "atoms_within_3.6_Å_of_the_guest_xyz": "H -1.75 -0.61 0.33; H 1.55 0.72 -1.02; C 1.10 -1.38 -1.22; C 1.41 0.21 1.72; H -0.39 2.59 0.23; H 0.63 -2.37 -1.03; H -1.12 -1.50 1.95; Si -0.53 1.63 -2.13; H -0.86 1.44 2.21; Si 0.06 -0.99 -2.82; Si 1.25 -1.52 2.37; H -1.34 -1.37 -2.45; H 1.59 -2.46 1.29; Si 0.47 1.30 2.91; Si 2.19 2.03 -1.33; Si 3.20 0.52 1.20; C -0.61 -1.97 2.82"}, "highest_top": {"distance_from_the_lowest_site_Å": 6.2, "film's_bonds_changed_since_then": {"broken": {"Si–H": 1, "C–H": 2}, "made": {"Si–H": 1, "Si–C": 1, "C–H": 2}}, "neighbours_Å": "H 1.82, H 1.94, H 2.08, H 2.09, C 2.10, H 2.17, H 2.29, Si 2.89", "cell's_moment_μB": 0, "highest_filled_level": {"over_the_film's_valence_edge_eV": 1.7, "share_on_the_guest": 0.26}, "film's_strain_energy_eV": 6.21, "atoms_within_3.6_Å_of_the_guest_xyz": "H -0.41 1.57 -0.82; H -1.40 -1.32 -0.26; H 2.05 0.14 0.28; H -0.92 -0.07 -1.87; C -0.82 0.80 1.75; H -1.54 1.18 0.97; C -0.83 -1.90 0.77; H 0.27 -2.13 0.82; C 2.51 0.05 -0.75; C -0.09 -0.20 -2.64; Si -1.37 -0.86 2.26; Si 1.65 -0.73 -2.26; H 1.03 -2.81 -1.03; H 2.84 1.05 -1.03; H -1.33 -2.86 0.74; H -0.73 3.26 -0.67; H -0.47 -1.05 -3.22; C 1.50 -2.56 -1.98; H 2.28 2.49 1.20"}, "hops": [{"top_eV": 3.19, "neighbours_at_the_top_Å": "H 1.81, H 1.84, H 1.85, H 2.32, H 2.60, Si 2.76", "next_site_eV": 0.81, "neighbours_there_Å": "H 1.81, H 1.83, H 1.98, H 2.02, C 2.25, H 2.63, Si 2.73", "guest_moves_Å": 3.7, "film's_largest_move_Å": 3.3, "lesser_sites_passed": 6}, {"top_eV": 3.26, "neighbours_at_the_top_Å": "H 1.82, H 1.85, H 1.93, H 1.98, H 2.22, C 2.25", "next_site_eV": 1.87, "neighbours_there_Å": "H 1.81, H 2.15, C 2.19, C 2.20, H 2.23, C 2.27", "guest_moves_Å": 2.3, "film's_largest_move_Å": 3.2}, {"top_eV": 3.84, "neighbours_at_the_top_Å": "H 1.82, H 1.94, H 2.08, H 2.09, C 2.10, H 2.17, H 2.29, Si 2.89", "next_site_eV": 1.2, "neighbours_there_Å": "H 1.83, H 1.83, C 2.19, C 2.23, H 2.24, H 2.25, H 2.45", "guest_moves_Å": 2.3, "film's_largest_move_Å": 4.8, "lesser_sites_passed": 4}, {"top_eV": 3.48, "neighbours_at_the_top_Å": "H 1.82, H 1.83, H 1.96, C 2.15, H 2.17, H 2.36", "next_site_eV": 1.08, "neighbours_there_Å": "H 1.82, H 1.82, C 2.11, C 2.26, H 2.43", "guest_moves_Å": 2.3, "film's_largest_move_Å": 3.3, "lesser_sites_passed": 1}, {"top_eV": 3.14, "top_is": "the highest point of a pull or a band, as no saddle converged", "neighbours_at_the_top_Å": "H 1.78, H 1.86, H 2.00, C 2.09, H 2.35", "next_site_eV": 1.98, "neighbours_there_Å": "H 1.80, H 1.83, C 2.10, H 2.36, H 2.45", "guest_moves_Å": 0.6, "film's_largest_move_Å": 2.7, "lesser_sites_passed": 1}, {"top_eV": 3.6, "top_is": "the highest point of a pull or a band, as no saddle converged", "neighbours_at_the_top_Å": "H 1.77, H 1.84, C 2.17, H 2.44, Si 2.65", "next_site_eV": 3.26, "neighbours_there_Å": "H 1.80, H 1.81, H 2.11, C 2.26, H 2.29, C 2.74, Si 2.83", "guest_moves_Å": 2.8, "film's_largest_move_Å": 2.0, "lesser_sites_passed": 1}], "film's_bonds_changed_at_the_end": {"broken": {"Si–H": 2, "Si–C": 1, "C–H": 2}, "made": {"Si–H": 1, "Si–C": 1, "C–H": 2}}, "lasting_change_in_the_film_eV": -0.29}}, "cell 2": {"search": "4 paths that a learned potential proposed, 479 pulls (209 of them drawing together atoms of the film that had lost a bond) and 9 bands met 260 sites and 36 converged saddles, in 22,766 force calls, of which the last 7,240 gained little or nothing.", "barrier_eV": {"r²SCAN": 3.88, "r²SCAN+rVV10": 3.82, "PBEsol": 3.67, "HSE06": 4.06, "DD-PBE0": 4.05}, "r²SCAN": {"lowest_site": {"film's_bonds_changed": {"broken": {"Si–C": 3}, "made": {"Si–Si": 1}}, "neighbours_Å": "H 1.94, C 2.12, C 2.16, C 2.31, Si 2.49", "cell's_moment_μB": 0, "lowest_empty_level": {"over_the_film's_valence_edge_eV": 2.55, "share_on_the_guest": 0.4}, "film's_strain_energy_eV": 5.46, "atoms_within_3.6_Å_of_the_guest_xyz": "H -0.36 1.75 0.76; C -1.20 -1.73 0.24; C -0.10 0.98 -1.93; C 2.01 0.48 1.04; H -1.85 -1.41 -0.61; Si 2.24 -1.08 0.11; Si 1.10 2.01 1.30; H -0.22 -0.51 2.99; H -2.11 2.15 -0.58; H -1.56 0.62 2.82; Si -0.72 -0.20 -3.21; Si -1.29 2.46 -1.80; Si 1.60 1.48 -2.54; Si -2.33 -1.93 1.68; Si -0.60 -3.40 -0.37; C -0.73 0.34 3.47"}, "highest_top": {"distance_from_the_lowest_site_Å": 2.3, "film's_bonds_changed_since_then": {"broken": {"Si–H": 1}, "made": {"Si–C": 1}}, "neighbours_Å": "H 1.82, H 1.98, H 2.38, C 2.41, H 2.43, Si 2.47", "cell's_moment_μB": 0, "lowest_empty_level": {"over_the_film's_valence_edge_eV": 1.56, "share_on_the_guest": 0.45}, "film's_strain_energy_eV": 6.88, "atoms_within_3.6_Å_of_the_guest_xyz": "H -1.21 -1.27 0.49; H -1.38 0.34 -1.37; H -0.12 2.21 0.85; C 0.81 -0.77 -2.13; H -1.19 1.09 1.82; Si 2.29 -0.34 0.86; Si -0.37 0.60 -2.52; C -1.10 2.09 1.35; H -0.47 -1.29 2.62; H -3.00 -0.01 0.57; H 0.52 -2.98 -0.66; C 0.36 2.29 -2.15; C 3.00 1.31 0.15; H -2.12 2.25 -1.11; Si 2.00 2.62 -0.83; Si 1.50 -0.08 3.08; H 0.63 1.11 3.32; Si -2.65 2.38 0.26"}, "hops": [{"top_eV": 3.88, "neighbours_at_the_top_Å": "H 1.82, H 1.98, H 2.38, C 2.41, H 2.43, Si 2.47", "next_site_eV": 1.51, "neighbours_there_Å": "H 1.87, H 2.20, H 2.20, C 2.21, C 2.38, Si 2.62, Si 2.75", "guest_moves_Å": 2.9, "film's_largest_move_Å": 1.9, "lesser_sites_passed": 5}, {"top_eV": 3.85, "neighbours_at_the_top_Å": "H 1.87, H 2.02, H 2.16, H 2.17, H 2.19, C 2.25, Si 2.49, Si 2.64", "next_site_eV": 2.11, "neighbours_there_Å": "C 2.12, C 2.15, H 2.22, H 2.46, Si 2.59, Si 2.62", "guest_moves_Å": 2.4, "film's_largest_move_Å": 4.0, "lesser_sites_passed": 3}, {"top_eV": 3.36, "neighbours_at_the_top_Å": "H 1.90, C 2.10, C 2.20, H 2.21, Si 2.40, C 2.85", "next_site_eV": 0.31, "neighbours_there_Å": "C 2.18, C 2.18, H 2.18, C 2.19, H 2.47, Si 2.66", "guest_moves_Å": 1.3, "film's_largest_move_Å": 3.6, "lesser_sites_passed": 2}, {"top_eV": 3.32, "neighbours_at_the_top_Å": "H 1.99, H 2.05, C 2.18, Si 2.35, C 2.35, H 2.46, C 2.51, C 2.54", "next_site_eV": 0.33, "neighbours_there_Å": "H 2.02, H 2.06, C 2.17, H 2.18, C 2.19, H 2.63, Si 2.71", "guest_moves_Å": 2.6, "film's_largest_move_Å": 2.7, "lesser_sites_passed": 2}, {"top_eV": 3.11, "top_is": "the highest point of a pull or a band, as no saddle converged", "neighbours_at_the_top_Å": "H 1.89, H 2.04, H 2.05, C 2.28, H 2.54, Si 2.75", "next_site_eV": 1.49, "neighbours_there_Å": "H 2.00, H 2.06, H 2.24, C 2.29, H 2.32, Si 2.56, Si 2.79, C 2.95", "guest_moves_Å": 1.0, "film's_largest_move_Å": 3.3, "lesser_sites_passed": 2}, {"top_eV": 3.64, "neighbours_at_the_top_Å": "H 1.81, H 1.90, H 2.16, C 2.30, H 2.49, Si 2.59, Si 2.75", "next_site_eV": 2.54, "neighbours_there_Å": "H 1.82, H 1.84, H 1.98, H 2.35, C 2.42, Si 2.57, Si 2.59", "guest_moves_Å": 4.0, "film's_largest_move_Å": 3.1, "lesser_sites_passed": 7}], "film's_bonds_changed_at_the_end": {"broken": {"Si–Si": 1, "Si–H": 2}, "made": {"Si–C": 3}}, "lasting_change_in_the_film_eV": 2.42}}, "cell 3": {"search": "9 paths that a learned potential proposed, 331 pulls (137 of them drawing together atoms of the film that had lost a bond) and 16 bands met 253 sites and 53 converged saddles, in 21,980 force calls, of which the last 7,559 gained little or nothing.", "barrier_eV": {"r²SCAN": 4.14, "r²SCAN+rVV10": 4.14, "PBEsol": 4.09, "HSE06": 4.16, "DD-PBE0": 4.16}, "r²SCAN": {"lowest_site": {"film's_bonds_changed": {"broken": {"Si–C": 2, "Si–H": 2, "C–H": 2}, "made": {"Si–C": 1, "Si–H": 1, "C–H": 1}}, "neighbours_Å": "H 1.83, H 1.85, H 2.05, H 2.10, C 2.18, C 2.28", "cell's_moment_μB": 0, "film's_strain_energy_eV": 7.8, "atoms_within_3.6_Å_of_the_guest_xyz": "H 0.64 1.66 -0.44; H 0.03 0.92 1.61; H -0.88 -0.97 1.58; H 0.72 0.14 -1.97; C -1.94 -0.10 -1.00; C 1.62 -1.57 -0.31; H -1.58 0.87 -1.42; H 2.51 -0.98 -0.02; Si 1.33 -1.30 -2.12; Si -1.00 -2.49 1.75; Si -1.89 -1.38 -2.34; C -0.22 -2.32 -2.53; H -0.36 2.01 -2.81; C -0.36 -3.48 0.33"}, "highest_top": {"distance_from_the_lowest_site_Å": 10.7, "film's_bonds_changed_since_then": {"broken": {"Si–C": 2, "Si–H": 1, "C–H": 1}, "made": {"Si–C": 2, "Si–H": 2, "C–H": 2}}, "neighbours_Å": "H 2.14, C 2.23, Si 2.43, C 2.52, Si 2.55, H 2.56, C 2.60, Si 2.65, C 2.74, Si 2.83", "cell's_moment_μB": 0.0, "guest's_Hirshfeld_moment_μB": 0.01, "highest_filled_level": {"over_the_film's_valence_edge_eV": 1.71, "share_on_the_guest": 0.32}, "film's_strain_energy_eV": 4.22, "atoms_within_3.6_Å_of_the_guest_xyz": "H 0.75 1.96 -0.41; C -2.05 -0.80 -0.31; Si 2.36 -0.53 0.25; C -0.23 -2.30 1.01; Si -2.17 0.32 1.30; H -0.50 2.35 0.89; C 1.47 0.54 2.07; C -1.52 2.03 0.67; Si -0.98 -2.38 -0.61; H -2.37 -0.28 -1.22; C 0.32 -1.97 -1.88; Si 1.31 -0.40 -2.48; C 2.65 0.45 -1.38; Si 2.21 2.10 -0.82; H -2.86 -1.47 -0.03; Si -0.04 0.44 3.28; C -1.61 -0.49 2.88; H 1.09 -2.75 -1.73; H -0.16 -2.18 -2.85"}, "hops": [{"top_eV": 3.96, "neighbours_at_the_top_Å": "H 1.84, H 1.87, H 1.93, C 1.97, H 2.07, H 2.08, H 2.20", "next_site_eV": 2.12, "neighbours_there_Å": "H 1.81, H 1.83, H 2.05, H 2.09, C 2.10, H 2.16, H 2.17", "guest_moves_Å": 0.2, "film's_largest_move_Å": 2.4, "lesser_sites_passed": 1}, {"top_eV": 4.04, "neighbours_at_the_top_Å": "H 1.80, H 2.08, H 2.21, H 2.34, H 2.51, H 2.59", "next_site_eV": 1.98, "neighbours_there_Å": "H 1.85, H 2.04, C 2.18, H 2.45, H 2.50, Si 2.55, Si 2.56, Si 2.63, C 2.71", "guest_moves_Å": 3.2, "film's_largest_move_Å": 2.3, "lesser_sites_passed": 2}, {"top_eV": 3.43, "neighbours_at_the_top_Å": "H 1.84, H 1.85, H 2.09, H 2.32, Si 2.47, C 2.55, C 2.56, H 2.56, Si 2.59, C 2.88", "next_site_eV": 1.6, "neighbours_there_Å": "H 1.80, H 1.81, H 2.05, C 2.24, H 2.31, H 2.47, Si 2.95, C 2.98", "guest_moves_Å": 0.5, "film's_largest_move_Å": 2.4}, {"top_eV": 3.7, "neighbours_at_the_top_Å": "H 1.85, H 1.89, H 2.10, H 2.21, Si 2.67, C 2.79, Si 2.88", "next_site_eV": 1.33, "neighbours_there_Å": "C 2.08, C 2.16, H 2.34, H 2.47, Si 2.66", "guest_moves_Å": 5.9, "film's_largest_move_Å": 4.6, "lesser_sites_passed": 15}, {"top_eV": 3.4, "neighbours_at_the_top_Å": "C 2.18, C 2.18, C 2.31, Si 2.41, C 2.58, Si 2.65", "next_site_eV": 0.6, "neighbours_there_Å": "C 2.18, C 2.22, H 2.30, C 2.32, C 2.35, H 2.60, Si 2.64, C 2.99", "guest_moves_Å": 2.6, "film's_largest_move_Å": 3.4, "lesser_sites_passed": 3}, {"top_eV": 4.14, "top_is": "the highest point of a pull or a band, as no saddle converged", "neighbours_at_the_top_Å": "H 2.14, C 2.23, Si 2.43, C 2.52, Si 2.55, H 2.56, C 2.60, Si 2.65, C 2.74, Si 2.83", "next_site_eV": 4.08, "neighbours_there_Å": "H 2.15, C 2.25, Si 2.36, C 2.54, Si 2.61, C 2.62, C 2.66, Si 2.67, C 2.72", "guest_moves_Å": 1.5, "film's_largest_move_Å": 2.1, "lesser_sites_passed": 1}], "film's_bonds_changed_at_the_end": {"broken": {"Si–C": 2, "Si–H": 1, "C–H": 1}, "made": {"Si–C": 2, "Si–H": 2, "C–H": 2}}, "lasting_change_in_the_film_eV": -2.37}}}, "doubts": ["Some of these results are doubtful; see the notes after them."], "notes_on_the_results": {"doubts": ["In cell 2 the guest leaves the film damaged, so a lower way probably exists, which may be a collective one.", "The highest top in cell 3 is the highest point of a pull or a band, as no saddle converged, so it's rough.", "In cell 3 the single points put the barrier far from the search's own, so an electronic state probably differs.", "In cell 3 the guest leaves the film damaged, so a lower way probably exists, which may be a collective one."]}, "run_times": ["further relaxations at one charge, in r²SCAN at the searches' cutoff, in our DFT code, 3 runs (145 atoms): 87 to 92 s each on one H100.", "a stretch of the search for hops, in r²SCAN at the searches' cutoff, in our DFT code, 7 runs (145 atoms): 322 to 1,561 s each on one H100.", "searches for saddles and their ends with a learned potential, and not DFT, 6 runs (145 atoms): 451 to 966 s each on one shared H100.", "saddles from proposed paths, in r²SCAN at the searches' cutoff, in our DFT code, 3 runs (145 atoms): 157 to 242 s each on one H100.", "single points in r²SCAN, with the search for lower states, in our DFT code, 12 runs (144 to 145 atoms): 69 to 809 s each on 8 vCPUs (AMD EPYC 9755).", "single points in r²SCAN, then r²SCAN+rVV10, then PBEsol, with the search for lower states, in our DFT code, 8 runs (145 atoms): 185 to 724 s each on 8 vCPUs (AMD EPYC 9755).", "single points in HSE06, then DD-PBE0, with the search for lower states, in our DFT code, 8 runs (145 atoms): 25 to 51 s each on one H100.", "relaxations of the film with the guest taken out, in r²SCAN at the searches' cutoff, in our DFT code, 3 runs (144 atoms): 243 to 434 s each on 4 vCPUs (AMD EPYC 9755).", "bands that could complete a lower chain, in r²SCAN at the searches' cutoff, in our DFT code, 2 runs (145 atoms): 44 to 56 s each on one H100."]}